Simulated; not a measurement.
{"formula": "ScInS2", "space_group": "R-3m", "property": "point defect", "of": {"defect": "In on Sc's site"}, "method": {"name": "HSE06 supercell at one k-point, with the atoms held where r²SCAN left them after a search in PBEsol, and corrected for its size", "program": "VASP 6.6.1, with our DFT code for the band gap and the permittivities, and pydefect 0.10.1 for the correction"}, "notes": ["Charges from +2 to −2 were calculated, in a supercell of 48 atoms whose images lie 10.8 Å apart. There, at one mean-value k-point, away from Γ, VASP relaxed 16 defect structures with PBEsol, and then, with r²SCAN, the best at each charge that the defect held. A relaxation stops, often at its first step in the second functional, once it is predicted to gain under 4 meV more in the first or 8 meV in the second, and that gain is counted. One that runs out of steps may have up to 50 meV left. The size correction (after Kumagai and Oba) uses a static permittivity of 44 to 119 by axis.", "VASP then ran HSE06 on one of the defect's structures and on the perfect cell, with the atoms held. Those are the states that were stable in r²SCAN or might become so, and the hybrid hasn't tested any other charge. The valence-band top is the perfect cell's highest level, moved by r²SCAN's step from its k-point to the true top, and the gap of 0.8 eV is HSE06's by our DFT code.", "An electron that might trap itself beside it wasn't sought. Only the nearest neighbours are listed, so longer bonds may be left out."], "caution": "Some of these results are doubtful; see the notes after them.", "structure": {"cell": {"a": 3.753, "c": 22.289}, "sites": [["Sc", "3a", 0, 0, 0], ["In", "3b", 0, 0, 0.5], ["S", "6c", 0, 0, 0.2691]], "relaxed_in": "r²SCAN", "starting_structure": "a calculated one from the Alexandria database"}, "values": {"host_band_gap_eV": 0.83, "stable_charges": null, "transition_levels": null}, "ground_state": {"method": "r²SCAN", "program": "our DFT code", "energy_above_hull_meV_per_atom": 49, "magnetic_order": "none"}, "notes_on_the_results": {"notes": ["The study in r²SCAN has these doubts. A separate search, for the crystal's doping limits, found this defect lower, with a formation energy at the valence-band top of 1.98 eV at a charge of −2. So which charges are stable isn't settled, nor is any level or energy that this undercuts. The hybrid ran only on its structures, so a level beside a charge of −2 isn't settled here either.", "The defect seems to be neutral at every Fermi level, with no level found in the gap. No positive state was found to be stable in the gap. No negative state was found to be stable in the gap.", "Counting from the valence-band top, the study from r²SCAN's energies, in the same gap, has no level in the gap.", "At a charge of 0, it has 6 S at 2.63 Å, where Sc had 6 S at 2.60 Å.", "The remaining notes are on the crystal's structure and ground state.", "Another structure of this formula, one built by analogy with a form of TlScS₂, in space group P6_3/mmc, lies 7 meV per atom below the crystal.", "At its size, the gap in r²SCAN is typically 20 to 40% too narrow, by our tests, and can be under half the real one."], "on_the_method": {"known_error": "This sort of defect wasn't checked systematically, but donors' levels deeper than 0.1 eV were 0.3 eV from measured ones on average, and anion vacancies' 0.5 eV."}}, "run_times": {"this_property": ["Our DFT code, r²SCAN single point, 2 runs (4 atoms): 4 s (100 k-points) and 4 s (400 k-points) on 4 vCPUs (Intel Xeon).", "Our DFT code, HSE06 single point with band energies (4 atoms, 196 k-points, bands at 2 k-points): 23 s on 16 vCPUs (Intel Xeon).", "Our DFT code, r²SCAN single point with band energies (4 atoms, 256 k-points, bands at 4 k-points): 4 s on 4 vCPUs (Intel Xeon).", "Our DFT code, r²SCAN DFPT Γ-point phonons, permittivity and Born charges with their ground state (4 atoms, 196 k-points, further k-points of its own for the field's response): 45 s on 4 vCPUs (Intel Xeon).", "Our DFT code, r²SCAN DFPT Γ-point phonons with their ground state (4 atoms, 722 k-points): 26 s on 16 vCPUs (Intel Xeon).", "pydefect, finite-size charge corrections, 15 runs: 2 to 3 s each on 4 vCPUs, summing to 35 s.", "Its runs, timed or not, include those on the perfect crystal, and the semilocal search for the defect's structures."]}}